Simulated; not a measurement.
{"formula": "Na6Ge2Se7", "space_group": "C2/c", "property": "refractive index and optical absorption", "method": {"name": "r²SCAN+rVV10 by independent particles, moved to HSE06's gap, without excitons, local fields, phonons or spin–orbit coupling", "program": "dft", "known_error": "In our tests on 54 crystals with direct gaps over 1.2 eV, it missed the refractive index measured below the gap by 3% on average, while Abbe numbers were about a quarter too high, and absorption near the edge was often only half the measured."}, "notes": ["The onsets share the error of HSE06's gap. In our tests on 150 semiconductors to which it gave 1 to 4 eV, HSE06 missed the measured gap by 0.3 eV on average, and was up to about 1 eV too narrow in ionic ones.", "The remaining notes are on the crystal's structure and ground state.", "The gap in r²SCAN+rVV10 is typically 20 to 30% too narrow, by our tests."], "caution": "Some of these results are doubtful; see the notes after them.", "structure": {"cell": {"a": 9.359, "b": 10.889, "c": 15.703, "beta": 104.58}, "sites": [["Na", "4a", 0, 0, 0], ["Na", "4e", 0, 0.0804, 0.25], ["Na", "8f", 0.1198, 0.3551, 0.575], ["Na", "8f", 0.2256, 0.2218, 0.86], ["Ge", "8f", 0.158, 0.4175, 0.3625], ["Se", "4e", 0, 0.5404, 0.25], ["Se", "8f", 0.0493, 0.238, 0.397], ["Se", "8f", 0.1237, 0.127, 0.6789], ["Se", "8f", 0.196, 0.4328, 0.9744]], "relaxed_in": "r²SCAN+rVV10", "starting_structure": "a measured one from the Crystallography Open Database"}, "values": {"refractive_index_at_long_wavelengths": 2.21, "electronic_permittivity": 4.89, "refractive_index_at_589_nm": 2.36, "refractive_index_at_589_nm_by_polarisation": {"at 52° from c": 2.33, "along b": 2.36, "at 37° from a": 2.41}, "birefringence_at_long_wavelengths": 0.052, "birefringence_at_589_nm": 0.077, "abbe_number": null, "onset_of_direct_absorption_at_1_per_μm_eV": 2.81, "onset_above_band_gap_eV": 0.12, "onset_of_direct_absorption_at_10_per_μm_eV": 3.14, "direct_absorption_at_589_nm_per_μm": 0, "efficiency_of_an_ideal_solar_cell_0.5_μm_thick_by_direct_absorption_percent": 7.3}, "ground_state": {"method": "r²SCAN+rVV10", "program": "dft", "energy_above_hull_meV_per_atom": 0, "magnetic_order": "none"}, "notes_on_the_results": {"notes": ["Every transition is moved up by 0.52 eV, which makes the least direct gap 2.68 eV, as in HSE06. That is also its band gap.", "The transition across r²SCAN+rVV10's least direct gap, at Γ, is allowed: its Kane energy 2|p|²/m is 1.38 eV, as a mean over polarisations.", "Some polarisation reaches 1 per μm at 2.70 eV, and at 2.95 eV all of them do, a spread of 0.25 eV. The first polarisation lies at 10° from a and the last along b, 90° apart.", "Up to 10 eV, the mean ε₂, smoothed by 0.1 eV, has peaks of 3.5 at 3.9 eV and 8.2 at 6.0 eV.", "The mean index rises by 0.1581 from 656 to 486 nm, for an Abbe number of 8.6, which doesn't count, since the crystal absorbs at or near those wavelengths.", "Sunlight (AM1.5G) offers 4.1 mA/cm² above the band gap of 2.68 eV, of which a film 500 nm thick on a mirror, with no reflection at its front, absorbs 3.3. With only the radiative loss of a perfect absorber with that gap, a film's efficiency would be 7.3%.", "Spin–orbit coupling, which is left out, narrows the band gap by 0.05 eV, and may move the onsets by as much."]}, "run_times": {"this_property": ["HSE06 single point with band energies (30 atoms, 18 k-points, bands at 4 k-points): 63 s on 32 vCPUs (AMD EPYC).", "r²SCAN+rVV10 single point with independent-particle optics (30 atoms, 24 k-points, 12-point k-mesh for the optics, 334 bands, k·p interpolation between the k-points): 69 s on 16 vCPUs (AMD EPYC).", "r²SCAN+rVV10 single point with independent-particle optics (30 atoms, 24 k-points, 1 k-point for the optics, 53 empty bands): 33 s on 16 vCPUs (AMD EPYC).", "Together these used 61 vCPU-minutes."]}}